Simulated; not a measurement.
{"material": "amorphous Ta₂Zr₂O₉ on GaN", "family": "amorphous insulators on GaN and silicon carbide", "design": {"channel": "GaN", "host": "Zr", "guest": "Ta", "share": 0.5, "nitrogen": 0}, "what": "one periodic stack of amorphous Ta₂Zr₂O₉ and GaN(0001), with two interfaces", "formula": "Ga120Ta16Zr16H18N120O81", "method": "Quenched from the melt with the learned potential PET-MAD, and partly relaxed in r²SCAN with the channel's inner planes held. The barriers use this stack's line-up, HSE06 edges for the channel, and dielectric-dependent PBE0 edges for the vibrating glass. The channel is two mirrored halves, whose backs are capped with hydrogen and face each other across a gap.", "check_against_measurements": {"summary": "Barriers for holes were compared with 18 photoemission values from three groups, mostly of simple oxides on GaN. A change of insulator within one group's values was 0.63 eV off, against 1.03 eV for predicting no change, but among the metal oxides alone it was hardly better than predicting no change. Barriers for electrons failed the same check (1.6 eV off, no better than no change), and oxynitrides, the interface's own dipole and the other properties are unchecked.", "properties": {"barrier for holes": {"bar": "missed, with an error in a change of 0.63 eV, where 0.5 was allowed and predicting no change gives 1.03", "least_change_taken_as_resolved": "0.65 eV"}}, "failed": {"barrier for electrons": "an error in a change of 1.63 eV, against a bar of 0.50 and 1.60 for predicting no change"}}, "known_limit": "Against 12 measured cases on GaN and SiC, ten of this method's conduction edges were within about 0.8 eV, as often high as low. MgO's was about 3 eV too low, and that of an oxide of Al and Ti 1.5 eV too high. So a change in the barrier for electrons between insulators was no better than predicting none.", "caveats": ["By our own rule, a cell is partly crystallised if its cations' strongest Bragg peak is over half a perfect crystal's. Glassy ones have 0.15 to 0.4 of it, and some lie between.", "The hybrid's gaps of these glasses can miss those of real films by about 2 eV either way. Silica's is 9.9 eV against a measured 8.9 (Afanas'ev and Stesmans, 2000), and MgO's barriers on GaN are 2.3 eV for holes and 0.1 for electrons, against a measured 1.2 and 2.8 (Supardan and colleagues, 2019)."], "against_photoemission": "This very pair wasn't compared. In the check's Ta₂O₅ on GaN, the insulator's conduction edge over the channel's valence edge is 0.78 eV above one group's measured value, and the barrier for holes is 0.44 eV above one group's measured value. In the check's ZrO₂ on GaN, the insulator's conduction edge over the channel's valence edge is 0.32 eV below one group's measured value, and the barrier for holes is 0.75 eV above one group's measured value. This design may miss by another amount.", "quench_ps": 13.8, "partly_crystallised": false, "strongest_bragg_peak_of_the_cations": 0.309, "barriers_ev": {"electrons": 1.465, "holes": 0.936}, "r2scan_gap_at_one_k_point_ev": 2.365, "largest_force_left_ev_angstrom": 0.064, "structure_from_learned_potential": {"lattice_angstrom": [[9.567, 5.524, 0.0], [-9.567, 5.524, 0.0], [0.0, 0.0, 45.502]], "sites_fractional": [["Ga", 0.0048, 0.503, 0.6164], ["Ga", 0.165, 0.8333, 0.618], ["Ga", 0.0026, 0.999, 0.6178], ["Ga", 0.1717, 0.3381, 0.6163], ["Ga", 0.334, 0.6701, 0.6192], ["Ga", 0.3362, 0.1745, 0.6163], ["Ga", 0.5059, 0.5066, 0.6144], ["Ga", 0.6712, 0.8386, 0.6166], ["Ga", 0.5039, 0.0082, 0.6166], ["Ga", 0.6779, 0.3416, 0.613], ["Ga", 0.8349, 0.6715, 0.6151], ["Ga", 0.8429, 0.1704, 0.6158], ["N", 0.1714, 0.6716, 0.6032], ["N", 0.3326, 0.0033, 0.6039], ["N", 0.1675, 0.1675, 0.6034], ["N", 0.3372, 0.507, 0.6027], ["N", 0.5013, 0.838, 0.6046], ["N", 0.5047, 0.337, 0.6016], ["N", 0.6697, 0.6734, 0.6013], ["N", 0.8386, 0.0019, 0.6022], ["N", 0.6745, 0.1699, 0.6022], ["N", 0.842, 0.5089, 0.6015], ["N", 0.0032, 0.8366, 0.6021], ["N", 0.0056, 0.3365, 0.6015], ["Ga", 0.1676, 0.6675, 0.5602], ["Ga", 0.3324, 0.9999, 0.5602], ["Ga", 0.1661, 0.1663, 0.5599], ["Ga", 0.3334, 0.5014, 0.5597], ["Ga", 0.4997, 0.8333, 0.5605], ["Ga", 0.5, 0.3335, 0.5589], ["Ga", 0.6673, 0.6679, 0.559], ["Ga", 0.8344, 1.0, 0.5596], ["Ga", 0.668, 0.1662, 0.5592], ["Ga", 0.8354, 0.5019, 0.5589], ["Ga", 0.0008, 0.8341, 0.5596], ["Ga", 0.0007, 0.3337, 0.5593], ["N", 0.0, 0.5, 0.5455], ["N", 0.1667, 0.8333, 0.5455], ["N", 0.0, 0.0, 0.5455], ["N", 0.1667, 0.3333, 0.5455], ["N", 0.3333, 0.6667, 0.5455], ["N", 0.3333, 0.1667, 0.5455], ["N", 0.5, 0.5, 0.5455], ["N", 0.6667, 0.8333, 0.5455], ["N", 0.5, 0.0, 0.5455], ["N", 0.6667, 0.3333, 0.5455], ["N", 0.8333, 0.6667, 0.5455], ["N", 0.8333, 0.1667, 0.5455], ["Ga", 0.0, 0.5, 0.5025], ["Ga", 0.1667, 0.8333, 0.5025], ["Ga", 0.0, 0.0, 0.5025], ["Ga", 0.1667, 0.3333, 0.5025], ["Ga", 0.3333, 0.6667, 0.5025], ["Ga", 0.3333, 0.1667, 0.5025], ["Ga", 0.5, 0.5, 0.5025], ["Ga", 0.6667, 0.8333, 0.5025], ["Ga", 0.5, 0.0, 0.5025], ["Ga", 0.6667, 0.3333, 0.5025], ["Ga", 0.8333, 0.6667, 0.5025], ["Ga", 0.8333, 0.1667, 0.5025], ["N", 0.1667, 0.6667, 0.4884], ["N", 0.3333, 1.0, 0.4884], ["N", 0.1667, 0.1667, 0.4884], ["N", 0.3333, 0.5, 0.4884], ["N", 0.5, 0.8333, 0.4884], ["N", 0.5, 0.3333, 0.4884], ["N", 0.6667, 0.6667, 0.4884], ["N", 0.8333, 1.0, 0.4884], ["N", 0.6667, 0.1667, 0.4884], ["N", 0.8333, 0.5, 0.4884], ["N", 0.0, 0.8333, 0.4884], ["N", 1.0, 0.3333, 0.4884], ["Ga", 0.1667, 0.6667, 0.4454], ["Ga", 0.3333, 1.0, 0.4454], ["Ga", 0.1667, 0.1667, 0.4454], ["Ga", 0.3333, 0.5, 0.4454], ["Ga", 0.5, 0.8333, 0.4454], ["Ga", 0.5, 0.3333, 0.4454], ["Ga", 0.6667, 0.6667, 0.4454], ["Ga", 0.8333, 1.0, 0.4454], ["Ga", 0.6667, 0.1667, 0.4454], ["Ga", 0.8333, 0.5, 0.4454], ["Ga", 0.0, 0.8333, 0.4454], ["Ga", 1.0, 0.3333, 0.4454], ["N", 0.0, 0.5, 0.4313], ["N", 0.1667, 0.8333, 0.4313], ["N", 0.0, 0.0, 0.4313], ["N", 0.1667, 0.3333, 0.4313], ["N", 0.3333, 0.6667, 0.4313], ["N", 0.3333, 0.1667, 0.4313], ["N", 0.5, 0.5, 0.4313], ["N", 0.6667, 0.8333, 0.4313], ["N", 0.5, 0.0, 0.4313], ["N", 0.6667, 0.3333, 0.4313], ["N", 0.8333, 0.6667, 0.4313], ["N", 0.8333, 0.1667, 0.4313], ["Ga", 0.0, 0.5, 0.3883], ["Ga", 0.1667, 0.8333, 0.3883], ["Ga", 0.0, 0.0, 0.3883], ["Ga", 0.1667, 0.3333, 0.3883], ["Ga", 0.3333, 0.6667, 0.3883], ["Ga", 0.3333, 0.1667, 0.3883], ["Ga", 0.5, 0.5, 0.3883], ["Ga", 0.6667, 0.8333, 0.3883], ["Ga", 0.5, 0.0, 0.3883], ["Ga", 0.6667, 0.3333, 0.3883], ["Ga", 0.8333, 0.6667, 0.3883], ["Ga", 0.8333, 0.1667, 0.3883], ["N", 0.1667, 0.6667, 0.3742], ["N", 0.3333, 1.0, 0.3742], ["N", 0.1667, 0.1667, 0.3742], ["N", 0.3333, 0.5, 0.3742], ["N", 0.5, 0.8333, 0.3742], ["N", 0.5, 0.3333, 0.3742], ["N", 0.6667, 0.6667, 0.3742], ["N", 0.8333, 1.0, 0.3742], ["N", 0.6667, 0.1667, 0.3742], ["N", 0.8333, 0.5, 0.3742], ["N", 0.0, 0.8333, 0.3742], ["N", 1.0, 0.3333, 0.3742], ["H", 0.3333, 1.0, 0.3518], ["H", 0.1667, 0.1667, 0.3518], ["H", 0.3333, 0.5, 0.3518], ["H", 0.5, 0.8333, 0.3518], ["H", 0.6667, 0.6667, 0.3518], ["H", 0.6667, 0.1667, 0.3518], ["H", 0.8333, 0.5, 0.3518], ["H", 0.0, 0.8333, 0.3518], ["H", 1.0, 0.3333, 0.3518], ["Ga", 0.9935, 0.4937, 0.0001], ["Ga", 0.1595, 0.8262, 0.0031], ["Ga", 0.994, 0.9929, 0.0007], ["Ga", 0.1617, 0.3327, 0.9987], ["Ga", 0.3309, 0.6649, 0.9977], ["Ga", 0.329, 0.1663, 0.0016], ["Ga", 0.4932, 0.4969, 0.9995], ["Ga", 0.6611, 0.8303, 0.0017], ["Ga", 0.4969, 0.0019, 0.9994], ["Ga", 0.6652, 0.3325, 0.9976], ["Ga", 0.8268, 0.6619, 0.9996], ["Ga", 0.8301, 0.1647, 0.002], ["N", 0.163, 0.66, 0.0135], ["N", 0.3281, 0.9972, 0.0147], ["N", 0.1601, 0.1648, 0.0134], ["N", 0.3284, 0.4978, 0.0137], ["N", 0.4936, 0.8333, 0.0134], ["N", 0.4982, 0.3321, 0.0135], ["N", 0.6605, 0.6624, 0.014], ["N", 0.8297, 0.9977, 0.0152], ["N", 0.6636, 0.1668, 0.0136], ["N", 0.8288, 0.4969, 0.0139], ["N", 0.9932, 0.8271, 0.0149], ["N", 0.9972, 0.3298, 0.0147], ["Ga", 0.1666, 0.6647, 0.0568], ["Ga", 0.3334, 0.9998, 0.0574], ["Ga", 0.1654, 0.1668, 0.0567], ["Ga", 0.3328, 0.4998, 0.0565], ["Ga", 0.4985, 0.8331, 0.0566], ["Ga", 0.5006, 0.3338, 0.0566], ["Ga", 0.6661, 0.6658, 0.0569], ["Ga", 0.8332, 1.0, 0.0575], ["Ga", 0.6661, 0.1671, 0.0568], ["Ga", 0.8325, 0.4992, 0.0566], ["Ga", 0.9986, 0.8323, 0.0575], ["Ga", 0.0004, 0.3331, 0.0572], ["N", 0.0, 0.5, 0.0711], ["N", 0.1667, 0.8333, 0.0711], ["N", 0.0, 0.0, 0.0711], ["N", 0.1667, 0.3333, 0.0711], ["N", 0.3333, 0.6667, 0.0711], ["N", 0.3333, 0.1667, 0.0711], ["N", 0.5, 0.5, 0.0711], ["N", 0.6667, 0.8333, 0.0711], ["N", 0.5, 0.0, 0.0711], ["N", 0.6667, 0.3333, 0.0711], ["N", 0.8333, 0.6667, 0.0711], ["N", 0.8333, 0.1667, 0.0711], ["Ga", 0.0, 0.5, 0.1142], ["Ga", 0.1667, 0.8333, 0.1142], ["Ga", 0.0, 0.0, 0.1142], ["Ga", 0.1667, 0.3333, 0.1142], ["Ga", 0.3333, 0.6667, 0.1142], ["Ga", 0.3333, 0.1667, 0.1142], ["Ga", 0.5, 0.5, 0.1142], ["Ga", 0.6667, 0.8333, 0.1142], ["Ga", 0.5, 0.0, 0.1142], ["Ga", 0.6667, 0.3333, 0.1142], ["Ga", 0.8333, 0.6667, 0.1142], ["Ga", 0.8333, 0.1667, 0.1142], ["N", 0.1667, 0.6667, 0.1282], ["N", 0.3333, 1.0, 0.1282], ["N", 0.1667, 0.1667, 0.1282], ["N", 0.3333, 0.5, 0.1282], ["N", 0.5, 0.8333, 0.1282], ["N", 0.5, 0.3333, 0.1282], ["N", 0.6667, 0.6667, 0.1282], ["N", 0.8333, 1.0, 0.1282], ["N", 0.6667, 0.1667, 0.1282], ["N", 0.8333, 0.5, 0.1282], ["N", 0.0, 0.8333, 0.1282], ["N", 1.0, 0.3333, 0.1282], ["Ga", 0.1667, 0.6667, 0.1712], ["Ga", 0.3333, 1.0, 0.1712], ["Ga", 0.1667, 0.1667, 0.1712], ["Ga", 0.3333, 0.5, 0.1712], ["Ga", 0.5, 0.8333, 0.1712], ["Ga", 0.5, 0.3333, 0.1712], ["Ga", 0.6667, 0.6667, 0.1712], ["Ga", 0.8333, 1.0, 0.1712], ["Ga", 0.6667, 0.1667, 0.1712], ["Ga", 0.8333, 0.5, 0.1712], ["Ga", 0.0, 0.8333, 0.1712], ["Ga", 1.0, 0.3333, 0.1712], ["N", 0.0, 0.5, 0.1853], ["N", 0.1667, 0.8333, 0.1853], ["N", 0.0, 0.0, 0.1853], ["N", 0.1667, 0.3333, 0.1853], ["N", 0.3333, 0.6667, 0.1853], ["N", 0.3333, 0.1667, 0.1853], ["N", 0.5, 0.5, 0.1853], ["N", 0.6667, 0.8333, 0.1853], ["N", 0.5, 0.0, 0.1853], ["N", 0.6667, 0.3333, 0.1853], ["N", 0.8333, 0.6667, 0.1853], ["N", 0.8333, 0.1667, 0.1853], ["Ga", 0.0, 0.5, 0.2283], ["Ga", 0.1667, 0.8333, 0.2283], ["Ga", 0.0, 0.0, 0.2283], ["Ga", 0.1667, 0.3333, 0.2283], ["Ga", 0.3333, 0.6667, 0.2283], ["Ga", 0.3333, 0.1667, 0.2283], ["Ga", 0.5, 0.5, 0.2283], ["Ga", 0.6667, 0.8333, 0.2283], ["Ga", 0.5, 0.0, 0.2283], ["Ga", 0.6667, 0.3333, 0.2283], ["Ga", 0.8333, 0.6667, 0.2283], ["Ga", 0.8333, 0.1667, 0.2283], ["N", 0.1667, 0.6667, 0.2424], ["N", 0.3333, 1.0, 0.2424], ["N", 0.1667, 0.1667, 0.2424], ["N", 0.3333, 0.5, 0.2424], ["N", 0.5, 0.8333, 0.2424], ["N", 0.5, 0.3333, 0.2424], ["N", 0.6667, 0.6667, 0.2424], ["N", 0.8333, 1.0, 0.2424], ["N", 0.6667, 0.1667, 0.2424], ["N", 0.8333, 0.5, 0.2424], ["N", 0.0, 0.8333, 0.2424], ["N", 1.0, 0.3333, 0.2424], ["H", 0.3333, 1.0, 0.2648], ["H", 0.1667, 0.1667, 0.2648], ["H", 0.3333, 0.5, 0.2648], ["H", 0.5, 0.8333, 0.2648], ["H", 0.6667, 0.6667, 0.2648], ["H", 0.6667, 0.1667, 0.2648], ["H", 0.8333, 0.5, 0.2648], ["H", 0.0, 0.8333, 0.2648], ["H", 1.0, 0.3333, 0.2648], ["O", 0.474, 0.4857, 0.9587], ["O", 0.9429, 0.1554, 0.7605], ["Zr", 0.4145, 0.7287, 0.8369], ["Ta", 0.531, 0.227, 0.6726], ["O", 0.3163, 0.9521, 0.7687], ["O", 0.9394, 0.2552, 0.8144], ["Zr", 0.5814, 0.0279, 0.7283], ["O", 0.4442, 0.8458, 0.8013], ["Zr", 0.3202, 0.5049, 0.9327], ["Ta", 0.134, 0.2348, 0.7405], ["Ta", 0.8194, 0.0849, 0.7913], ["O", 0.48, 0.0322, 0.9594], ["Zr", 0.9509, 0.5346, 0.7371], ["O", 0.739, 0.0493, 0.7061], ["O", 0.2002, 0.6035, 0.8203], ["O", 0.6593, 0.3341, 0.9569], ["O", 0.7806, 0.6136, 0.9043], ["O", 0.6938, 0.9806, 0.9102], ["O", 0.1575, 0.8244, 0.9619], ["O", 0.2659, 0.089, 0.8694], ["O", 0.5621, 0.1668, 0.7628], ["Zr", 0.615, 0.1852, 0.9227], ["O", 0.9867, 0.1645, 0.9178], ["O", 0.8389, 0.1199, 0.8614], ["Ta", 0.3196, 0.6604, 0.7009], ["Ta", 0.9973, 0.8109, 0.6854], ["Ta", 0.7591, 0.935, 0.8739], ["O", 0.3016, 0.8307, 0.8599], ["O", 0.189, 0.3813, 0.771], ["O", 0.4763, 0.6085, 0.7028], ["O", 0.1239, 0.8134, 0.658], ["O", 0.9929, 0.9726, 0.6595], ["O", 0.8098, 0.642, 0.9593], ["Zr", 0.7847, 0.2618, 0.8507], ["Zr", 0.1039, 0.0995, 0.8924], ["Ta", 0.1184, 0.4166, 0.8057], ["O", 0.6973, 0.8676, 0.6571], ["O", 0.5065, 0.064, 0.6554], ["O", 0.4793, 0.5302, 0.9026], ["Zr", 0.6726, 0.6259, 0.6864], ["O", 0.6799, 0.1237, 0.8147], ["Ta", 0.8436, 0.9969, 0.6818], ["O", 0.9667, 0.4641, 0.8504], ["O", 0.5478, 0.3049, 0.9085], ["O", 0.4056, 0.0136, 0.9088], ["O", 0.5945, 0.1543, 0.8715], ["O", 0.9205, 0.3646, 0.7165], ["O", 0.821, 0.6863, 0.6552], ["O", 0.0643, 0.6967, 0.9046], ["O", 0.2154, 0.3733, 0.8348], ["O", 0.5307, 0.1702, 0.7113], ["O", 0.8883, 0.6337, 0.704], ["Zr", 0.1293, 0.6244, 0.8739], ["O", 0.3234, 0.6775, 0.6605], ["O", 0.5677, 0.4161, 0.6997], ["O", 0.1382, 0.9686, 0.9177], ["O", 0.3685, 0.2257, 0.658], ["O", 0.3245, 0.2933, 0.7247], ["O", 0.9574, 0.9548, 0.961], ["O", 0.1576, 0.3526, 0.9576], ["Ta", 0.1335, 0.906, 0.7631], ["O", 0.0084, 0.7293, 0.8422], ["O", 0.1422, 0.0886, 0.7563], ["O", 0.019, 0.7095, 0.7678], ["O", 0.2121, 0.4438, 0.7072], ["Zr", 0.9262, 0.5683, 0.8116], ["Ta", 0.3896, 0.0293, 0.8655], ["O", 0.8217, 0.2948, 0.9071], ["O", 0.6913, 0.353, 0.6536], ["O", 0.7978, 0.6599, 0.8071], ["Zr", 0.5986, 0.4903, 0.8175], ["O", 0.8344, 0.1573, 0.9604], ["O", 0.4201, 0.0824, 0.8242], ["O", 0.651, 0.9964, 0.7668], ["O", 0.8253, 0.8333, 0.7027], ["O", 0.7594, 0.7752, 0.8552], ["Ta", 0.821, 0.9892, 0.9408], ["O", 0.3417, 0.6544, 0.9574], ["O", 0.4838, 0.592, 0.8309], ["O", 0.5034, 0.3985, 0.7816], ["O", 0.1219, 0.477, 0.9097], ["O", 0.241, 0.3088, 0.8929], ["O", 0.3067, 0.1451, 0.961], ["O", 0.7458, 0.458, 0.7489], ["O", 0.1043, 0.894, 0.7192], ["Ta", 0.2897, 0.9887, 0.943], ["O", 0.6712, 0.8524, 0.9619], ["O", 0.4387, 0.8406, 0.7166], ["O", 0.0097, 0.4737, 0.6552], ["O", 0.885, 0.1629, 0.6557], ["O", 0.7357, 0.4069, 0.8239], ["Ta", 0.3667, 0.4447, 0.8653], ["O", 0.5835, 0.8745, 0.8578], ["Zr", 0.0185, 0.3451, 0.6822], ["Zr", 0.5496, 0.3331, 0.7447], ["Ta", 0.4966, 0.0306, 0.7942], ["O", 0.521, 0.5268, 0.6545], ["O", 0.4802, 0.3762, 0.8515], ["Ta", 0.9214, 0.8386, 0.8302], ["O", 0.8694, 0.897, 0.9078], ["O", 0.9678, 0.4494, 0.9609], ["O", 0.0668, 0.9246, 0.8002], ["O", 0.9904, 0.4718, 0.7816], ["O", 0.1947, 0.3469, 0.6564], ["O", 0.025, 0.1622, 0.7048], ["O", 0.8329, 0.9408, 0.8068], ["Ta", 0.9793, 0.3353, 0.9322], ["Zr", 0.3566, 0.3991, 0.6856], ["O", 0.3138, 0.5991, 0.8733], ["Zr", 0.9413, 0.7579, 0.9257], ["Zr", 0.624, 0.4849, 0.9295], ["O", 0.9896, 0.9988, 0.8573], ["O", 0.1546, 0.6419, 0.7162]]}, "structure_after_r2scan": {"lattice_angstrom": [[9.567, 5.524, 0.0], [-9.567, 5.524, 0.0], [0.0, 0.0, 45.502]], "sites_fractional": [["Ga", 0.0047, 0.5021, 0.6167], ["Ga", 0.1653, 0.8327, 0.6178], ["Ga", 0.003, 0.9983, 0.6179], ["Ga", 0.1722, 0.3375, 0.6164], ["Ga", 0.3346, 0.6693, 0.6191], ["Ga", 0.3366, 0.1736, 0.6165], ["Ga", 0.5065, 0.5059, 0.6147], ["Ga", 0.6714, 0.8387, 0.6165], ["Ga", 0.5038, 0.007, 0.6168], ["Ga", 0.6776, 0.34, 0.6134], ["Ga", 0.8349, 0.671, 0.6151], ["Ga", 0.8433, 0.1695, 0.616], ["N", 0.1715, 0.6707, 0.6033], ["N", 0.333, 0.0029, 0.6038], ["N", 0.1683, 0.1671, 0.6034], ["N", 0.3381, 0.5063, 0.6028], ["N", 0.5015, 0.8375, 0.6044], ["N", 0.5053, 0.3365, 0.6017], ["N", 0.6699, 0.6732, 0.6014], ["N", 0.8397, 0.0019, 0.6022], ["N", 0.6748, 0.1689, 0.6023], ["N", 0.8414, 0.5076, 0.6017], ["N", 0.0032, 0.8359, 0.602], ["N", 0.006, 0.336, 0.6017], ["Ga", 0.1676, 0.6673, 0.5603], ["Ga", 0.3326, 1.0, 0.5602], ["Ga", 0.1662, 0.1663, 0.56], ["Ga", 0.3335, 0.5014, 0.5599], ["Ga", 0.4997, 0.8333, 0.5605], ["Ga", 0.5002, 0.3336, 0.5591], ["Ga", 0.6673, 0.6679, 0.5591], ["Ga", 0.8346, 0.0002, 0.5596], ["Ga", 0.668, 0.1663, 0.5594], ["Ga", 0.8353, 0.5017, 0.5591], ["Ga", 0.0008, 0.8342, 0.5596], ["Ga", 0.0007, 0.3336, 0.5594], ["N", 0.0, 0.5, 0.5455], ["N", 0.1667, 0.8333, 0.5455], ["N", 0.0, 0.0, 0.5455], ["N", 0.1667, 0.3333, 0.5455], ["N", 0.3333, 0.6667, 0.5455], ["N", 0.3333, 0.1667, 0.5455], ["N", 0.5, 0.5, 0.5455], ["N", 0.6667, 0.8333, 0.5455], ["N", 0.5, 0.0, 0.5455], ["N", 0.6667, 0.3333, 0.5455], ["N", 0.8333, 0.6667, 0.5455], ["N", 0.8333, 0.1667, 0.5455], ["Ga", 0.0, 0.5, 0.5025], ["Ga", 0.1667, 0.8333, 0.5025], ["Ga", 0.0, 0.0, 0.5025], ["Ga", 0.1667, 0.3333, 0.5025], ["Ga", 0.3333, 0.6667, 0.5025], ["Ga", 0.3333, 0.1667, 0.5025], ["Ga", 0.5, 0.5, 0.5025], ["Ga", 0.6667, 0.8333, 0.5025], ["Ga", 0.5, 0.0, 0.5025], ["Ga", 0.6667, 0.3333, 0.5025], ["Ga", 0.8333, 0.6667, 0.5025], ["Ga", 0.8333, 0.1667, 0.5025], ["N", 0.1667, 0.6667, 0.4884], ["N", 0.3333, 1.0, 0.4884], ["N", 0.1667, 0.1667, 0.4884], ["N", 0.3333, 0.5, 0.4884], ["N", 0.5, 0.8333, 0.4884], ["N", 0.5, 0.3333, 0.4884], ["N", 0.6667, 0.6667, 0.4884], ["N", 0.8333, 1.0, 0.4884], ["N", 0.6667, 0.1667, 0.4884], ["N", 0.8333, 0.5, 0.4884], ["N", 0.0, 0.8333, 0.4884], ["N", 1.0, 0.3333, 0.4884], ["Ga", 0.1667, 0.6667, 0.4454], ["Ga", 0.3333, 1.0, 0.4454], ["Ga", 0.1667, 0.1667, 0.4454], ["Ga", 0.3333, 0.5, 0.4454], ["Ga", 0.5, 0.8333, 0.4454], ["Ga", 0.5, 0.3333, 0.4454], ["Ga", 0.6667, 0.6667, 0.4454], ["Ga", 0.8333, 1.0, 0.4454], ["Ga", 0.6667, 0.1667, 0.4454], ["Ga", 0.8333, 0.5, 0.4454], ["Ga", 0.0, 0.8333, 0.4454], ["Ga", 1.0, 0.3333, 0.4454], ["N", 0.0, 0.5, 0.4313], ["N", 0.1667, 0.8333, 0.4313], ["N", 0.0, 0.0, 0.4313], ["N", 0.1667, 0.3333, 0.4313], ["N", 0.3333, 0.6667, 0.4313], ["N", 0.3333, 0.1667, 0.4313], ["N", 0.5, 0.5, 0.4313], ["N", 0.6667, 0.8333, 0.4313], ["N", 0.5, 0.0, 0.4313], ["N", 0.6667, 0.3333, 0.4313], ["N", 0.8333, 0.6667, 0.4313], ["N", 0.8333, 0.1667, 0.4313], ["Ga", 0.0, 0.5, 0.3883], ["Ga", 0.1667, 0.8333, 0.3883], ["Ga", 0.0, 0.0, 0.3883], ["Ga", 0.1667, 0.3333, 0.3883], ["Ga", 0.3333, 0.6667, 0.3883], ["Ga", 0.3333, 0.1667, 0.3883], ["Ga", 0.5, 0.5, 0.3883], ["Ga", 0.6667, 0.8333, 0.3883], ["Ga", 0.5, 0.0, 0.3883], ["Ga", 0.6667, 0.3333, 0.3883], ["Ga", 0.8333, 0.6667, 0.3883], ["Ga", 0.8333, 0.1667, 0.3883], ["N", 0.1667, 0.6667, 0.3742], ["N", 0.3333, 1.0, 0.3742], ["N", 0.1667, 0.1667, 0.3742], ["N", 0.3333, 0.5, 0.3742], ["N", 0.5, 0.8333, 0.3742], ["N", 0.5, 0.3333, 0.3742], ["N", 0.6667, 0.6667, 0.3742], ["N", 0.8333, 1.0, 0.3742], ["N", 0.6667, 0.1667, 0.3742], ["N", 0.8333, 0.5, 0.3742], ["N", 0.0, 0.8333, 0.3742], ["N", 1.0, 0.3333, 0.3742], ["H", 0.3333, 1.0, 0.3518], ["H", 0.1667, 0.1667, 0.3518], ["H", 0.3333, 0.5, 0.3518], ["H", 0.5, 0.8333, 0.3518], ["H", 0.6667, 0.6667, 0.3518], ["H", 0.6667, 0.1667, 0.3518], ["H", 0.8333, 0.5, 0.3518], ["H", 0.0, 0.8333, 0.3518], ["H", 1.0, 0.3333, 0.3518], ["Ga", 0.9933, 0.4929, 0.9999], ["Ga", 0.1598, 0.8259, 0.0031], ["Ga", 0.994, 0.9926, 0.0006], ["Ga", 0.1624, 0.3331, 0.9988], ["Ga", 0.3313, 0.6649, 0.998], ["Ga", 0.3291, 0.1661, 0.0017], ["Ga", 0.4937, 0.4971, 0.9996], ["Ga", 0.6617, 0.8307, 0.0017], ["Ga", 0.4973, 0.002, 0.9994], ["Ga", 0.6654, 0.3327, 0.9978], ["Ga", 0.8274, 0.6622, 0.9997], ["Ga", 0.8309, 0.1642, 0.0018], ["N", 0.1629, 0.6595, 0.0135], ["N", 0.3285, 0.997, 0.0147], ["N", 0.1603, 0.1648, 0.0133], ["N", 0.329, 0.498, 0.0139], ["N", 0.4943, 0.8336, 0.0135], ["N", 0.4984, 0.332, 0.0135], ["N", 0.6611, 0.6628, 0.014], ["N", 0.8305, 0.9977, 0.0153], ["N", 0.6644, 0.1667, 0.0135], ["N", 0.8294, 0.4969, 0.014], ["N", 0.9939, 0.8273, 0.0149], ["N", 0.9975, 0.3296, 0.0148], ["Ga", 0.1665, 0.6648, 0.0568], ["Ga", 0.3334, 0.9999, 0.0574], ["Ga", 0.1654, 0.1669, 0.0567], ["Ga", 0.3327, 0.4998, 0.0566], ["Ga", 0.4986, 0.8334, 0.0566], ["Ga", 0.5007, 0.3338, 0.0566], ["Ga", 0.666, 0.6658, 0.0569], ["Ga", 0.8333, 0.0, 0.0575], ["Ga", 0.6662, 0.1671, 0.0567], ["Ga", 0.8327, 0.4994, 0.0566], ["Ga", 0.9986, 0.8324, 0.0575], ["Ga", 0.0004, 0.3331, 0.0572], ["N", 0.0, 0.5, 0.0711], ["N", 0.1667, 0.8333, 0.0711], ["N", 0.0, 0.0, 0.0711], ["N", 0.1667, 0.3333, 0.0711], ["N", 0.3333, 0.6667, 0.0711], ["N", 0.3333, 0.1667, 0.0711], ["N", 0.5, 0.5, 0.0711], ["N", 0.6667, 0.8333, 0.0711], ["N", 0.5, 0.0, 0.0711], ["N", 0.6667, 0.3333, 0.0711], ["N", 0.8333, 0.6667, 0.0711], ["N", 0.8333, 0.1667, 0.0711], ["Ga", 0.0, 0.5, 0.1142], ["Ga", 0.1667, 0.8333, 0.1142], ["Ga", 0.0, 0.0, 0.1142], ["Ga", 0.1667, 0.3333, 0.1142], ["Ga", 0.3333, 0.6667, 0.1142], ["Ga", 0.3333, 0.1667, 0.1142], ["Ga", 0.5, 0.5, 0.1142], ["Ga", 0.6667, 0.8333, 0.1142], ["Ga", 0.5, 0.0, 0.1142], ["Ga", 0.6667, 0.3333, 0.1142], ["Ga", 0.8333, 0.6667, 0.1142], ["Ga", 0.8333, 0.1667, 0.1142], ["N", 0.1667, 0.6667, 0.1282], ["N", 0.3333, 1.0, 0.1282], ["N", 0.1667, 0.1667, 0.1282], ["N", 0.3333, 0.5, 0.1282], ["N", 0.5, 0.8333, 0.1282], ["N", 0.5, 0.3333, 0.1282], ["N", 0.6667, 0.6667, 0.1282], ["N", 0.8333, 1.0, 0.1282], ["N", 0.6667, 0.1667, 0.1282], ["N", 0.8333, 0.5, 0.1282], ["N", 0.0, 0.8333, 0.1282], ["N", 1.0, 0.3333, 0.1282], ["Ga", 0.1667, 0.6667, 0.1712], ["Ga", 0.3333, 1.0, 0.1712], ["Ga", 0.1667, 0.1667, 0.1712], ["Ga", 0.3333, 0.5, 0.1712], ["Ga", 0.5, 0.8333, 0.1712], ["Ga", 0.5, 0.3333, 0.1712], ["Ga", 0.6667, 0.6667, 0.1712], ["Ga", 0.8333, 1.0, 0.1712], ["Ga", 0.6667, 0.1667, 0.1712], ["Ga", 0.8333, 0.5, 0.1712], ["Ga", 0.0, 0.8333, 0.1712], ["Ga", 1.0, 0.3333, 0.1712], ["N", 0.0, 0.5, 0.1853], ["N", 0.1667, 0.8333, 0.1853], ["N", 0.0, 0.0, 0.1853], ["N", 0.1667, 0.3333, 0.1853], ["N", 0.3333, 0.6667, 0.1853], ["N", 0.3333, 0.1667, 0.1853], ["N", 0.5, 0.5, 0.1853], ["N", 0.6667, 0.8333, 0.1853], ["N", 0.5, 0.0, 0.1853], ["N", 0.6667, 0.3333, 0.1853], ["N", 0.8333, 0.6667, 0.1853], ["N", 0.8333, 0.1667, 0.1853], ["Ga", 0.0, 0.5, 0.2283], ["Ga", 0.1667, 0.8333, 0.2283], ["Ga", 0.0, 0.0, 0.2283], ["Ga", 0.1667, 0.3333, 0.2283], ["Ga", 0.3333, 0.6667, 0.2283], ["Ga", 0.3333, 0.1667, 0.2283], ["Ga", 0.5, 0.5, 0.2283], ["Ga", 0.6667, 0.8333, 0.2283], ["Ga", 0.5, 0.0, 0.2283], ["Ga", 0.6667, 0.3333, 0.2283], ["Ga", 0.8333, 0.6667, 0.2283], ["Ga", 0.8333, 0.1667, 0.2283], ["N", 0.1667, 0.6667, 0.2424], ["N", 0.3333, 1.0, 0.2424], ["N", 0.1667, 0.1667, 0.2424], ["N", 0.3333, 0.5, 0.2424], ["N", 0.5, 0.8333, 0.2424], ["N", 0.5, 0.3333, 0.2424], ["N", 0.6667, 0.6667, 0.2424], ["N", 0.8333, 1.0, 0.2424], ["N", 0.6667, 0.1667, 0.2424], ["N", 0.8333, 0.5, 0.2424], ["N", 0.0, 0.8333, 0.2424], ["N", 1.0, 0.3333, 0.2424], ["H", 0.3333, 1.0, 0.2648], ["H", 0.1667, 0.1667, 0.2648], ["H", 0.3333, 0.5, 0.2648], ["H", 0.5, 0.8333, 0.2648], ["H", 0.6667, 0.6667, 0.2648], ["H", 0.6667, 0.1667, 0.2648], ["H", 0.8333, 0.5, 0.2648], ["H", 0.0, 0.8333, 0.2648], ["H", 1.0, 0.3333, 0.2648], ["O", 0.4752, 0.4874, 0.959], ["O", 0.9461, 0.1557, 0.7612], ["Zr", 0.4154, 0.7256, 0.8364], ["Ta", 0.53, 0.2226, 0.673], ["O", 0.3181, 0.9528, 0.7685], ["O", 0.9397, 0.2553, 0.8149], ["Zr", 0.5793, 0.0223, 0.7288], ["O", 0.4393, 0.8401, 0.8008], ["Zr", 0.3222, 0.5066, 0.9331], ["Ta", 0.1346, 0.2336, 0.7403], ["Ta", 0.8191, 0.0823, 0.7915], ["O", 0.4807, 0.0305, 0.9593], ["Zr", 0.9511, 0.5325, 0.7368], ["O", 0.737, 0.0444, 0.7064], ["O", 0.1926, 0.5969, 0.8209], ["O", 0.6594, 0.3345, 0.9572], ["O", 0.7841, 0.6126, 0.9046], ["O", 0.6935, 0.968, 0.9095], ["O", 0.1574, 0.8233, 0.962], ["O", 0.2629, 0.082, 0.869], ["O", 0.5657, 0.1647, 0.7632], ["Zr", 0.6133, 0.1866, 0.9228], ["O", 0.988, 0.163, 0.918], ["O", 0.8391, 0.1173, 0.862], ["Ta", 0.3208, 0.6561, 0.7008], ["Ta", 0.9979, 0.8099, 0.6848], ["Ta", 0.7613, 0.9306, 0.8731], ["O", 0.3054, 0.8287, 0.8601], ["O", 0.1939, 0.3812, 0.7706], ["O", 0.4783, 0.6033, 0.7028], ["O", 0.1263, 0.8144, 0.6577], ["O", 0.9935, 0.9717, 0.6594], ["O", 0.8116, 0.6429, 0.9595], ["Zr", 0.7852, 0.26, 0.8511], ["Zr", 0.1028, 0.0958, 0.8917], ["Ta", 0.1192, 0.4119, 0.8053], ["O", 0.6976, 0.8714, 0.6566], ["O", 0.5037, 0.059, 0.6556], ["O", 0.4784, 0.5273, 0.9027], ["Zr", 0.6759, 0.6204, 0.6869], ["O", 0.6802, 0.1193, 0.815], ["Ta", 0.8426, 0.9958, 0.6817], ["O", 0.9629, 0.4618, 0.8522], ["O", 0.5472, 0.3068, 0.9087], ["O", 0.4056, 0.0149, 0.9088], ["O", 0.5949, 0.1524, 0.8718], ["O", 0.9238, 0.3618, 0.7167], ["O", 0.822, 0.6859, 0.655], ["O", 0.0695, 0.6979, 0.9048], ["O", 0.2173, 0.3721, 0.8343], ["O", 0.5283, 0.1639, 0.7116], ["O", 0.8859, 0.6314, 0.7036], ["Zr", 0.1305, 0.6209, 0.8741], ["O", 0.3279, 0.6748, 0.6604], ["O", 0.5668, 0.4096, 0.6997], ["O", 0.1402, 0.9692, 0.9178], ["O", 0.3677, 0.2213, 0.6581], ["O", 0.3254, 0.2899, 0.7246], ["O", 0.9588, 0.9526, 0.9609], ["O", 0.1592, 0.3529, 0.9578], ["Ta", 0.1345, 0.9041, 0.7627], ["O", 0.0123, 0.7289, 0.842], ["O", 0.1431, 0.0866, 0.7556], ["O", 0.0221, 0.7069, 0.767], ["O", 0.2146, 0.4404, 0.7076], ["Zr", 0.9307, 0.5649, 0.8116], ["Ta", 0.3901, 0.0262, 0.8654], ["O", 0.8206, 0.2906, 0.9079], ["O", 0.6913, 0.3469, 0.654], ["O", 0.8032, 0.6571, 0.8066], ["Zr", 0.6022, 0.4894, 0.8176], ["O", 0.837, 0.1548, 0.9604], ["O", 0.4223, 0.0807, 0.8242], ["O", 0.6511, 0.9922, 0.7671], ["O", 0.8257, 0.8316, 0.702], ["O", 0.7603, 0.768, 0.8548], ["Ta", 0.8234, 0.9872, 0.9404], ["O", 0.3418, 0.655, 0.9578], ["O", 0.4859, 0.5897, 0.8306], ["O", 0.5079, 0.3975, 0.7817], ["O", 0.1226, 0.4749, 0.9096], ["O", 0.2395, 0.3046, 0.8918], ["O", 0.3089, 0.1444, 0.9612], ["O", 0.7464, 0.4536, 0.7481], ["O", 0.1035, 0.8904, 0.7188], ["Ta", 0.2899, 0.9878, 0.9431], ["O", 0.6744, 0.8527, 0.9621], ["O", 0.4383, 0.8328, 0.7178], ["O", 0.01, 0.4746, 0.6555], ["O", 0.8857, 0.1635, 0.6559], ["O", 0.7389, 0.405, 0.8236], ["Ta", 0.3688, 0.4424, 0.8653], ["O", 0.5866, 0.8713, 0.8561], ["Zr", 0.0213, 0.3456, 0.682], ["Zr", 0.5494, 0.3282, 0.7449], ["Ta", 0.4971, 0.0269, 0.7943], ["O", 0.5246, 0.5222, 0.6547], ["O", 0.4825, 0.3742, 0.8515], ["Ta", 0.9231, 0.8337, 0.8299], ["O", 0.8764, 0.8973, 0.9073], ["O", 0.9679, 0.4473, 0.9609], ["O", 0.0656, 0.9219, 0.7994], ["O", 0.9905, 0.4683, 0.781], ["O", 0.1961, 0.3465, 0.6564], ["O", 0.0233, 0.1596, 0.7049], ["O", 0.8313, 0.9384, 0.8073], ["Ta", 0.9803, 0.3331, 0.9322], ["Zr", 0.3588, 0.3958, 0.6857], ["O", 0.3159, 0.5968, 0.8728], ["Zr", 0.9457, 0.7573, 0.9259], ["Zr", 0.6264, 0.4864, 0.9298], ["O", 0.9874, 0.9947, 0.8567], ["O", 0.1538, 0.6362, 0.7149]]}, "definitions": "The barrier for holes is the channel's valence edge less the insulator's, and that for electrons is the insulator's conduction edge less the channel's. By our own rule, the glass's valence edge passes over one filled level for every 20 anions, which in oxides usually puts it 0.2 to 0.7 eV under the highest, and with nitrogen can put it further. Its conduction edge passes over up to as many empty levels that are spread over fewer than ten atoms.", "run_times": ["r²SCAN and HSE06 on the channel's crystal (4 atoms): 11 s on 16 vCPUs (Intel Xeon).", "melt, quench and vibrations of the glass with PET-MAD, 6 runs (104 atoms): 978 to 2,252 s each on 4 vCPUs (AMD EPYC, Intel Xeon).", "r²SCAN relaxation of the glass in the DFT code, 6 runs (104 atoms): 138 to 628 s each on 16 vCPUs (AMD EPYC, Intel Xeon).", "levels of the glass in the DFT code, once with HSE06 and twice with dielectric-dependent PBE0, 6 runs (104 atoms): 210 to 450 s each on 16 vCPUs (AMD EPYC).", "melt and quench of the insulator on the channel with PET-MAD, 10 runs (281 atoms): 1,207 to 1,515 s each on 16 vCPUs (AMD EPYC).", "r²SCAN relaxation of the stack in the DFT code, 10 runs (371 atoms): 382 to 901 s each on 16 vCPUs (AMD EPYC, Intel Xeon)."]}